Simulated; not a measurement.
{"formula": "RbAsPo2", "space_group": "R-3m", "property": "a calculation that gave no result", "of": {"calculation": "an absorption spectrum with spin–orbit coupling", "settings": {"gap": "HSE06", "wavelength": 589, "thickness": 500}}, "method": {"name": "an absorption spectrum with spin–orbit coupling, for the crystal as relaxed in r²SCAN+rVV10", "program": "dft"}, "notes": ["The remaining notes are on the crystal's structure and ground state.", "Nearly all the compounds of Po from which the hull is built are copies of like elements' compounds, so a missing competing phase is likelier than usual.", "The ground state's two gaps alone don't show whether spin–orbit coupling has inverted the bands.", "Without spin–orbit coupling, the gap in r²SCAN+rVV10 of a compound of Pb, Bi or Po can be far wider than the real one, as it is in PbTe and Bi₂Te₃.", "With spin–orbit coupling a gap in r²SCAN+rVV10 is usually too narrow, unless the bands are inverted, so it needn't be nearer the real one than the gap without."], "structure": {"cell": {"a": 4.373, "c": 26.114}, "sites": [["Rb", "3a", 0, 0, 0], ["As", "3b", 0, 0, 0.5], ["Po", "6c", 0, 0, 0.2291]], "relaxed_in": "r²SCAN+rVV10", "starting_structure": "a guess, made by putting other elements into a structure that a learned potential had relaxed, and scaling its cell"}, "ground_state": {"method": "r²SCAN+rVV10", "program": "dft", "energy_above_hull_meV_per_atom": 162, "magnetic_order": "none"}, "notes_on_the_results": {"notes": ["With spin–orbit coupling r²SCAN's bands have no gap, against 0.28 eV without it, and a metal's spectrum with the coupling hasn't been set up here.", "The remaining notes are on the crystal's structure and ground state.", "Another structure of this formula, one built by analogy with a form of RbAsTe₂, in space group P-1, lies 47 meV per atom below the crystal."]}, "run_times": {"this_calculation": ["r²SCAN single point, 2 runs (4 atoms): 6 s (81 k-points) and 11 s (338 k-points) on 4 vCPUs (Intel Xeon).", "r²SCAN single point with band energies, 2 runs (4 atoms, 196 k-points): 16 s (bands at 18 k-points) and 19 s (bands at 89 k-points) on 4 vCPUs (Intel Xeon).", "r²SCAN+SOC single point with band energies (4 atoms, 100 k-points, with a search for the band edges over many further k-points): 55 s on 16 vCPUs (Intel Xeon).", "Together these used 18 vCPU-minutes."]}}